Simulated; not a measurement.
{"formula": "AgAl3As2Te2", "space_group": "P-4m2", "property": "point defect", "of": {"defect": "Te on As's site"}, "method": {"name": "HSE06 supercell at one k-point, with the atoms held where r²SCAN+rVV10 left them after a search in PBEsol, and corrected for its size", "program": "VASP 6.6.1, with our DFT code for the band gap and the permittivities, and pydefect 0.10.1 for the correction"}, "notes": ["Charges from +1 to −1 were calculated, in a supercell of 64 atoms whose images lie 11.7 Å apart. There, at one mean-value k-point, away from Γ, VASP relaxed twelve defect structures with PBEsol, and then, with r²SCAN+rVV10, the best at each charge that the defect held. A relaxation stops, often at its first step in the second functional, once it is predicted to gain under 4 meV more in the first or 8 meV in the second, and that gain is counted. One that runs out of steps may have up to 50 meV left. The size correction (after Kumagai and Oba) uses a static permittivity of 9.8.", "Only the nearest neighbours are listed, so longer bonds may be left out.", "The remaining notes are on the crystal's structure and ground state.", "r²SCAN+rVV10 puts Cu's and Ag's filled d levels too high, so such a compound's gap is typically 0.6 to 1.1 eV too narrow, and can close."], "structure": {"cell": {"a": 4.123, "c": 12.369}, "sites": [["Ag", "1a", 0, 0, 0], ["Al", "1d", 0, 0, 0.5], ["Al", "2f", 0.5, 0.5, 0.2775], ["As", "2g", 0, 0.5, 0.3886], ["Te", "2g", 0, 0.5, 0.8522]], "relaxed_in": "r²SCAN+rVV10", "starting_structure": "a calculated one, made by putting other elements into a structure from the Materials Project or the Crystallography Open Database and relaxing it with the learned potential PET-OMat"}, "values": {"host_band_gap_eV": 1.53, "stable_charges": [1, -1], "further_charges_may_be_stable": true, "transition_levels": [{"charges": "+1/-1", "above_valence_band_eV": 1.41, "below_conduction_band_eV": 0.12}]}, "ground_state": {"method": "r²SCAN+rVV10", "program": "our DFT code", "energy_above_hull_meV_per_atom": 32, "magnetic_order": "none"}, "notes_on_the_results": {"notes": ["VASP then ran HSE06 on two of the defect's structures and on the perfect cell, with the atoms held. Those are the states that were stable in r²SCAN or might become so, and the hybrid hasn't tested any other charge. The valence-band top is the perfect cell's highest level, moved by r²SCAN's step from its k-point to the true top, and the gap of 1.5 eV is HSE06's by our DFT code. These values leave out spin–orbit coupling, which narrows the ground state's gap by 0.03 eV.", "As the Fermi level rises through the gap, the defect's charge goes from +1 to −1. (+1/−1) lies 1.41 eV above the valence-band top and 0.12 eV below the conduction-band bottom. It takes more than one electron at once, but there the charge 0 lies 0.07 eV higher by a hydrogen-like estimate, so near that a negative U isn't shown.", "Counting from the valence-band top, the study from r²SCAN+rVV10's energies, in the same gap, has (+1/−1) at 1.36 eV.", "At a charge of +1, it has 4 Al at 2.71 Å, where As had 4 Al at 2.48 Å. At a charge of −1, it has 3 Al at 2.66 Å, where As had 4 Al at 2.48 Å (of which 1 Al is now 3.61 Å away), and one Al atom has moved 1.2 Å away from the defect's site."], "on_the_method": {"known_error": "This sort of defect wasn't checked systematically, but donors' levels deeper than 0.1 eV were 0.3 eV from measured ones on average, and anion vacancies' 0.5 eV."}}, "run_times": {"this_property": ["Our DFT code, r²SCAN single point, 2 runs (8 atoms): 10 s (50 k-points) and 10 s (243 k-points) on 4 vCPUs.", "Our DFT code, r²SCAN single point with band energies, 2 runs (8 atoms, 50 k-points): 9 s (bands at 10 k-points) and 12 s (bands at 42 k-points) on 4 vCPUs (AMD EPYC).", "Our DFT code, HSE06 single point with band energies (8 atoms, 147 k-points, bands at 3 k-points): 1.8 min on 16 vCPUs (AMD EPYC).", "Our DFT code, r²SCAN single point with band energies (8 atoms, 147 k-points, bands at 4 k-points): 8 s on 4 vCPUs (AMD EPYC).", "Our DFT code, r²SCAN DFPT Γ-point phonons, permittivity and Born charges with their ground state (8 atoms, 128 k-points, 432-point k-mesh for the density and further k-points of its own for the field's response): 54 s on 16 vCPUs (AMD EPYC).", "pydefect, finite-size charge corrections, 13 runs: 2 to 3 s each on 4 vCPUs (AMD EPYC), summing to 30 s.", "Its runs, timed or not, include those on the perfect crystal, and the semilocal search for the defect's structures."]}}